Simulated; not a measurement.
{"formula": "Ta10Ga6C", "space_group": "P-31m", "property": "relaxed structure and formation energy", "method": {"name": "r²SCAN", "program": "dft", "known_error": "On alloys and other crystals with few anions or none in our tests, it missed measured formation enthalpies by 0.05 eV per atom and volumes by 1.5% on average. Its competing phases and elements may have used one too. Put on one zero, their energies agreed within 0.13 meV per atom in nine of ten, but about one magnetic run in fifty ended in another state."}, "notes": ["A learned potential took the relaxation's first steps, and DFT finished it. No distortion of lower symmetry was looked for, except any that an order of spins or orbitals brings, so the crystal may be unstable against one.", "The values with spin–orbit coupling rest on a further run, with no atom moved. All the others leave it out.", "The hull is built from a list of measured and predicted phases of these elements, in the same method. Most of those were relaxed by a learned potential and then loosely by DFT, which in a few left the potential's cell as it was.", "In our tests the cohesive energies of 22 transition metals missed by 0.4 eV per atom on average, and a compound carries its elements' errors in proportion.", "The states at the Fermi level are averaged over about 0.1 eV.", "A label such as Ta1 counts that element's sites, in the structure's order.", "The formation energy is relative to bcc Ta, α-Ga and graphite.", "Our list of phases has no other structure of this formula, so none was compared."], "values": {"formation_energy_eV_per_atom": -0.43, "energy_above_hull_meV_per_atom": 0, "cohesive_energy_eV_per_atom": 6.56, "band_gap_eV": 0.0, "states_at_fermi_level_per_eV_per_atom": 0.53, "unenhanced_sommerfeld_coefficient_mJ_per_K2_per_mol_of_atoms": 1.24, "density_g_per_cm3": 13.84, "volume_Å3_per_atom": 15.81, "magnetic_order": "none", "formation_energy_with_spin_orbit_eV_per_atom": -0.44, "band_gap_with_spin_orbit_eV": 0.0, "states_at_fermi_level_with_spin_orbit_per_eV_per_atom": 0.53, "dimensions_of_bonding": 3, "is_polar": false, "nearest_neighbours_Å": {"Ta–C": 2.24, "Ta–Ta": 2.63, "Ta–Ga": 2.68}, "neighbours": {"Ta1": "8 Ta (2 at 2.63 and 6 at 3.28 Å) and 6 Ga at 2.70 Å", "Ta2": "8 Ta (2 at 2.63 and 6 at 3.28 Å) and 6 Ga at 2.68 Å", "Ta3": "1 C at 2.24 Å, 5 Ga at 2.68 to 2.93 Å and 10 Ta at 3.15 to 3.28 Å", "Ga": "9 Ta at 2.68 to 2.93 Å and 2 Ga at 3.00 and 3.07 Å", "C": "6 Ta at 2.24 Å [CTa₆ octahedron]"}, "lowest_mixture_of_other_formulas": [{"formula": "Ta3Ga2", "space_group": "P4/mbm", "share_of_atoms": 0.588, "formation_energy_eV_per_atom": -0.364, "structure_is_from": "the Materials Project"}, {"formula": "Ta5Ga3C", "space_group": "P6_3/mcm", "share_of_atoms": 0.353, "formation_energy_eV_per_atom": -0.471, "structure_is_from": "our own calculations"}, {"formula": "Ta2C", "space_group": "P-3m1", "share_of_atoms": 0.059, "formation_energy_eV_per_atom": -0.698, "structure_is_from": "the Materials Project"}], "energy_above_that_mixture_meV_per_atom": -9}, "structure": {"cell": {"a": 7.682, "c": 5.259}, "sites": [["Ta", "2c", "1/3", "2/3", 0], ["Ta", "2d", "1/3", "2/3", 0.5], ["Ta", "6k", 0.2366, 0, 0.2494], ["Ga", "6k", 0.4013, 0, 0.7465], ["C", "1a", 0, 0, 0]], "relaxed_in": "r²SCAN", "before_relaxation": {"source": "a guess, made by putting other elements into another crystal's structure, and relaxing or resizing it with learned potentials", "space_group": "P-31m", "cell": {"a": 7.673, "c": 5.257}, "sites": [["Ta", "2c", "1/3", "2/3", 0], ["Ta", "2d", "1/3", "2/3", 0.5], ["Ta", "6k", 0.2371, 0, 0.2486], ["Ga", "6k", 0.4009, 0, 0.7467], ["C", "1a", 0, 0, 0]]}}, "notes_on_the_results": {"notes": ["The relaxed crystal is itself among the listed phases, one built by analogy with a form of V₁₀Ga₆C.", "No lower state came from starting with parallel or opposed spins."]}, "run_times": {"relaxation_and_ground_state": ["The learned potential PET-MAD, first guess at the structure, which DFT may not use (17 atoms): 13 s on 4 vCPUs (Intel Xeon).", "r²SCAN single point, 4 runs (17 atoms): from 12 s (175 k-points, light settings) to 20 s (45 k-points, spin-polarised) on 4 vCPUs (AMD EPYC), summing to 67 s.", "r²SCAN single point, 8 runs: from 9 s (17 atoms, 175 k-points, spin-polarised, light settings) to 43 s (34 atoms, 96 k-points, spin-polarised, light settings) on 16 vCPUs (AMD EPYC), summing to 2.7 min.", "r²SCAN relaxation (17 atoms, 175 k-points, 6 steps): 19 s on 16 vCPUs (AMD EPYC).", "r²SCAN single point with band energies (17 atoms, 200 k-points, bands at 120 k-points): 15 s on 16 vCPUs (AMD EPYC).", "r²SCAN single point with density of states (17 atoms, 96 k-points, 768-point k-mesh for the density of states): 10 s on 16 vCPUs (AMD EPYC).", "r²SCAN+SOC single point with density of states (17 atoms, 96 k-points, 768-point k-mesh for the density of states): 37 s on 16 vCPUs (AMD EPYC).", "Together these used 71 vCPU-minutes."]}}